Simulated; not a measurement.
{"formula": "PtGeSe", "space_group": "Pca2_1", "property": "surface energy and band edges", "of": {"face": "(1 0 0)", "termination": "GeSe, with Pt at 0.65 Å beneath it as cut"}, "method": {"name": "r²SCAN on a slab, with HSE06 for the band edges that are marked so", "program": "dft", "known_error": "In our tests on ten faces, ionisation energies were on average 0.4 eV off in HSE06 and 0.8 in r²SCAN, and up to 1.1 and 1.7 too low (MgO), and seven faces' affinities 0.3 and 0.4 eV off on average, and up to 0.9 and 1.2; the surface energy is untested."}, "notes": ["The band edges given are the crystal's own.", "The surface stress is rough: in our test on one face of a metal, it went from 0.8 to 1.9 N/m with the mesh and the thickness.", "The cut breaks 5.4 Pt–Ge (2.47 Å) and 5.4 Pt–Se (2.58 Å) bonds per nm², for the two new faces together.", "The slab is bare and stoichiometric. A learned potential (PET-OMat) chose its cut and starting positions, from which r²SCAN relaxed it, with its middle held. A reconstruction may have been missed.", "The values leave out spin–orbit coupling."], "caution": "Some of these results are doubtful; see the notes after them.", "structure": {"cell": {"a": 6.054, "b": 6.111, "c": 6.025}, "sites": [["Pt", "4a", -0.0095, 0.2605, 0], ["Ge", "4a", 0.1177, 0.6253, 0.1212], ["Se", "4a", 0.1166, 0.1368, 0.3886]], "relaxed_in": "r²SCAN", "starting_structure": "a measured one from the Crystallography Open Database", "slab": {"atoms": 36, "thickness_A": 18.2, "surface_cell": {"a": 6.03, "b": 6.11, "gamma": 90.0}}}, "values": {"surface_energy_J_per_m2": 1.15, "ionisation_energy_eV": 5.57, "electron_affinity_eV": 4.96, "ionisation_energy_hse06_eV": 5.7, "electron_affinity_hse06_eV": 4.84, "work_function_eV": 4.98, "gap_at_face_eV": 0.0, "tensile_surface_stress_averaged_over_directions_N_per_m": -0.4, "outer_atoms_move_out_from_slab_middle_A": {"Se": 0.1, "Ge": -0.3}}, "ground_state": {"method": "r²SCAN", "program": "dft", "energy_above_hull_meV_per_atom": 0, "magnetic_order": "none"}, "notes_on_the_results": {"notes": ["The face has states of its own at the Fermi level. Moments or a larger reconstruction could open a gap and lower the energy.", "HSE06 was run on a mesh that is coarse for a slab with no gap, so its band edges are less sure.", "The surface stress isn't converged with thickness: a thinner slab gives -0.6 N/m.", "The remaining notes are on the crystal's structure and ground state.", "At its size, the gap in r²SCAN is typically 20 to 40% too narrow, by our tests, and can be under half the real one."]}, "run_times": {"this_property": ["The learned potential PET-OMat, first guess at the structure, which DFT may not use (12 atoms): 10 s on 4 vCPUs (AMD EPYC).", "The learned potential PET-OMat, screening and relaxations of candidate slabs, 3 runs (at most 128 atoms): from 35 s (1 face) to 3.1 min (12 faces) on 16 vCPUs, summing to 5.1 min.", "r²SCAN relaxation in a fixed cell, 8 runs (cell with vacuum): from 21 s (24 atoms, 16 k-points, 5 steps) to 5.0 min (72 atoms, 18 k-points, 6 steps) on 16 vCPUs (AMD EPYC), summing to 12 min.", "r²SCAN single point, 5 runs: from 20 s (24 atoms, 9 k-points, cell with vacuum) to 55 s (24 atoms, 25 k-points, cell with vacuum) on 4 vCPUs (AMD EPYC), summing to 3.0 min.", "r²SCAN single point, 10 runs: from 23 s (12 atoms, 891 k-points) to 3.8 min (72 atoms, 36 k-points, cell with vacuum) on 16 vCPUs, summing to 16 min.", "r²SCAN single point with band energies (36 atoms, 25 k-points, bands at 16 k-points, cell with vacuum): 41 s on 16 vCPUs (AMD EPYC).", "r²SCAN single point with band energies (12 atoms, 5×5×5 k-mesh, bands at 1 k-point): 22 s on 4 vCPUs (AMD EPYC).", "HSE06 single point with band energies (12 atoms, 5×5×5 k-mesh, bands at 6 k-points): 1.9 min on 16 vCPUs (AMD EPYC).", "HSE06 single point (12 atoms, 5×5×5 k-mesh): 2.1 min on 16 vCPUs (AMD EPYC).", "HSE06 single point, 3 runs (cell with vacuum): from 66 s (24 atoms, 9 k-points) to 14 min (48 atoms, 8 k-points) on 16 vCPUs (AMD EPYC), summing to 17 min.", "Together these used 15 vCPU-hours.", "These runs were for 3 cuts of its faces together."]}}